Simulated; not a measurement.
{"formula": "Mg2Al2S5", "space_group": "P-3m1", "property": "point defect", "of": {"defect": "S on Al's site"}, "method": {"name": "r²SCAN+rVV10 supercell at one k-point, searched from several starting structures in PBEsol, corrected for its size, and set against HSE06's band edges", "program": "VASP 6.6.1, with our DFT code for the band edges and the permittivity, and pydefect 0.10.1 for the correction", "known_error": "This sort of defect wasn't checked systematically, but donors' levels deeper than 0.1 eV were 0.4 eV from measured ones on average, and anion vacancies' 0.6 eV, and localised holes were up to 0.8 eV too deep; formation energies were 0.5 eV off for Schottky and Frenkel pairs, nearly all in halides, and a like calculation of neutral oxygen vacancies was 0.8 eV off."}, "notes": ["Charges from +3 to −3 were calculated, in a supercell of 63 atoms whose images lie 9.7 Å apart. There, at one mean-value k-point, away from Γ, VASP relaxed 26 defect structures with PBEsol, and then, with r²SCAN+rVV10, the best at each charge that the defect held. A relaxation stops, often at its first step in the second functional, once it is predicted to gain under 4 meV more in the first or 8 meV in the second, and that gain is counted. One that runs out of steps may have up to 50 meV left. The size correction (after Kumagai and Oba) uses a static permittivity of 6.6 to 9.6 by axis.", "The remaining notes are on the crystal's structure and ground state.", "The gap in r²SCAN+rVV10 is typically 20 to 30% too narrow, by our tests."], "caution": "Some of these results are doubtful; see the notes after them.", "values": {"host_band_gap_eV": 2.94, "stable_charges": null, "transition_levels": [{"charges": "+1/0", "above_valence_band_eV": null, "below_conduction_band_eV": null}, {"charges": "0/-1", "above_valence_band_eV": 1.06, "below_conduction_band_eV": 1.87, "kind": "hole localised at the defect"}, {"charges": "-1/-2", "above_valence_band_eV": 1.97, "below_conduction_band_eV": 0.96}, {"charges": "-2/-3", "above_valence_band_eV": 2.03, "below_conduction_band_eV": 0.91}], "formation_energy_with_fermi_level_at_valence_band_top_eV": {"+1": null, "0": 1.4, "-1": 2.47, "-2": 4.44, "-3": 6.47}, "formation_energy_with_fermi_level_in_mid_gap_eV": 1.0, "growth_for_these_energies": {"favours_the_defect": "most", "chemical_potentials_from_elements_at_0_K_eV": {"S": -0.01, "Al": -3.22}, "in_equilibrium_with": ["the phases into which the crystal would decompose, in its place", "solid MgS from the Materials Project", "solid MgAl₂S₄ from the Materials Project", "solid MgS₂ (structure by analogy)"]}, "opposite_growth": {"chemical_potentials_from_elements_at_0_K_eV": {"S": -2.17, "Al": 0.0}, "in_equilibrium_with": ["the phases into which the crystal would decompose, in its place", "elemental Al", "solid MgS from the Materials Project", "solid MgAl₂S₄ from the Materials Project"], "adds_to_formation_energy_eV": 5.37}, "unpaired_electrons": {"+1": 0, "0": 1, "-1": 0, "-2": 1, "-3": 0}, "capture_of_a_carrier": {"charge_before": 0, "captures": "electron", "zero_phonon_line_eV": 1.87, "relaxation_energy_eV": 0.78, "mean_phonon_energy_meV": 36, "huang_rhys_factor": 21.5, "classical_barrier_to_nonradiative_capture_eV": 0.38, "emission_peak_if_radiative_eV": 1.09, "emission_width_at_300_K_eV": 0.51}}, "structure": {"cell": {"a": 3.683, "c": 15.205}, "sites": [["Mg", "2d", "1/3", "2/3", 0.0992], ["Al", "2d", "1/3", "2/3", 0.6692], ["S", "1a", 0, 0, 0], ["S", "2d", "1/3", "2/3", 0.3934], ["S", "2d", "1/3", "2/3", 0.811]], "relaxed_in": "r²SCAN+rVV10", "starting_structure": "a calculated one, made by putting other elements into a structure from the Materials Project or the Crystallography Open Database and relaxing it with the learned potential PET-OMat"}, "ground_state": {"method": "r²SCAN+rVV10", "program": "our DFT code", "energy_above_hull_meV_per_atom": 29, "magnetic_order": "none"}, "notes_on_the_results": {"notes": ["Aligned by the mean electrostatic potential, HSE06's valence-band top lies 0.41 eV below r²SCAN+rVV10's, and its conduction-band bottom 0.09 eV above r²SCAN+rVV10's, whose gap is 2.44 eV with the supercell's settings. Unless it is said below, a deep level stays put while those edges move, so its depth changes by that edge's shift.", "The level (+1/0) isn't settled, since if the localised hole comes out too deep, it comes out too near the valence band. At the level (0/−1) the hole is localised on and around one S (one with 1 S neighbour). Its energy is taken from the orbital that it empties, in the distorted cell with that orbital filled, since r²SCAN would spread it out, and moves with the valence-band top from r²SCAN to HSE06.", "At a charge of +1, it has 2 S at 1.89 to 2.52 Å, where Al had 4 S at 2.16 to 2.33 Å (of which 2 S are now 2.59 to 2.66 Å away). At a charge of −1, it has 2 S at 2.03 to 2.43 Å, where Al had 4 S at 2.16 to 2.33 Å (of which 2 S are now 2.63 to 3.32 Å away), and lies 0.7 Å off the site. At a charge of −2, with one unpaired electron and 53% of the atoms' spin on one S, it has 1 S at 2.03 Å, where Al had 4 S at 2.16 to 2.33 Å (of which 3 S are now 2.76 to 3.39 Å away), and lies 0.8 Å off the site. At a charge of −3, it has 1 S at 2.13 Å and 2 Al at 2.44 Å, where Al had 4 S at 2.16 to 2.33 Å (of which 3 S are now 2.68 to 3.43 Å away), and lies 1.1 Å off the site, and one S atom has moved 0.9 Å away from the defect's site. At a charge of 0 the defect has the localised hole. 41% of its orbital is on one S, with 44% in all on three more S nearby. The first S's bond to S, of 2.03 Å, shortens by 0.09 Å.", "These energies put the crystal 29 meV per atom above its competing phases of other formulas, which is within the functional's error, so it is taken as level with them, which narrows the chemical potentials' range or fixes them.", "At a charge of 0 the defect can capture an electron from the conduction-band bottom, which frees 1.87 eV. The atoms then move, by 2.9 amu^½ Å in mass-weighted distance, and give 0.78 eV to phonons, so the emission peaks at 1.09 eV. Of that relaxation, 0.21 eV is the correction for the cell's size, mostly for the ions' polarisation beyond it. The motion and its forces are only those within the cell. By the forces that set off that motion, the phonons' mean energy is 36 meV, and so the Huang–Rhys factor is 22. That makes the band 0.40 eV wide at half its height in the cold, and 0.51 eV at 300 K. The two states' parabolas cross 0.38 eV up, which is the classical barrier to capture without light. Any error in HSE06's gap passes into these energies. Stiff modes rule the phonons' mean energy, so the Huang–Rhys factor is a lower bound. In our tests in GaN, this method's emission peaks were 0.15 to 0.9 eV too low.", "This method gives each carrier all of its band edge's move from r²SCAN to HSE06, or none of it, though a carrier may really take a part. Carriers that several atoms near the defect share are given none, which may leave the calculated state too low at a charge of +1. So the energy at a charge of +1 turns on that, and isn't settled. That leaves the list of stable charges and the level (+1/0) unsettled.", "These numbers aren't settled, and are only for information. The charges that came out stable are +1, 0, −1, −2 and −3. With the Fermi level at the valence-band top, the formation energy came out at 1.28 eV at a charge of +1. Counted from the valence-band top, the runs put the level (+1/0) at 0.13 eV.", "With the Fermi level less than 0.78 eV below the conduction-band bottom its energy is below zero, so it would form until it had pushed the Fermi level back.", "The size correction reaches 1.7 eV, so the energy at a charge of −3 is less sure. The charge −2 is stable by only 0.03 eV, which is within this method's error, so it may not be stable at all. Only the nearest neighbours are listed, so longer bonds may be left out. HSE06 often makes so wide a gap too narrow, by a few tenths of an eV or, in the widest, by over 2 eV, so levels may lie further from one edge or both than is given, and one just inside the true gap may be missed. The edges' error also passes into the formation energies of charged states, and of those with a shallow or localised carrier."]}, "run_times": {"this_property": ["Our DFT code, r²SCAN single point, 2 runs (9 atoms): 6 s (300 k-points) and 8 s (72 k-points) on 4 vCPUs (AMD EPYC).", "Our DFT code, r²SCAN single point with band energies, 2 runs (9 atoms, 72 k-points): 7 s (bands at 26 k-points) and 11 s (bands at 74 k-points) on 4 vCPUs (AMD EPYC).", "Our DFT code, HSE06 single point with band energies (9 atoms, 72 k-points, bands at 1 k-point): 22 s on 16 vCPUs (AMD EPYC).", "Our DFT code, r²SCAN single point with band energies (9 atoms, 144 k-points, bands at 4 k-points): 6 s on 4 vCPUs (Intel Xeon 6975P-C).", "Our DFT code, r²SCAN DFPT Γ-point phonons, permittivity and Born charges with their ground state (9 atoms, 144 k-points, further k-points of its own for the field's response): 74 s on 4 vCPUs (Intel Xeon 6975P-C).", "pydefect, finite-size charge corrections, 37 runs: 2 to 6 s each on 4 vCPUs, summing to 92 s.", "Its runs, timed or not, include those on the perfect crystal, and any on an element, but not those behind its hull of competing phases."]}}